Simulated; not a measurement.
{"formula": "CrI3", "space_group": "R-3", "property": "lattice thermal conductivity", "of": {"temperature_K": 300}, "method": {"name": "the phonons' Boltzmann equation with three-phonon, four-phonon and isotope scattering but none by spins, and wave-like tunnelling between branches, on forces from r²SCAN+U+rVV10", "program": "The DFT code, phono3py 4.13 and FourPhonon 1.3, with our own scripts for the force constants", "known_error": "In our test of r²SCAN+rVV10 near 300 K on 14 crystals of layers or chains, and none of molecules, it was typically a factor of 1.4 from the measured value, and mostly too high. None of those was a metal or a magnet, or held hydrogen."}, "notes": ["The conductivity is a mean over directions, for the perfect lattice as it is at 0 K, whether or not that survives to this temperature.", "The force constants were fitted to the forces in 170 randomly displaced supercells, with Born charges found by perturbation theory with PBEsol+U, on the crystal as relaxed in that, with a U of 2.8 eV on Cr.", "Across weak bonds the value is the least sure: in three layered crystals, other random supercells moved it by 11 to 24%, and the ratio of the best direction to the worst by up to 37%.", "The forces are those of the ferromagnetic state that was calculated, at 0 K. Heat that the spins carry is left out, and so is their scattering of phonons. That scattering would lower the lattice's part, above all where the spins are disordered. In our test at 300 K, MnF₂, MnO and MnTe, and NiO and Fe₂O₃ with a U, came out at 0.7 to 1.4 times their measured conductivities, but Cr₂O₃ at 3.4 times.", "The strongest bonds set the cubic forces' share, which says little of a loosely held atom.", "The carriers' medians are weighted by the heat that each mode carries, and that of the free path needn't be the product of the other two. These medians follow whichever modes still carry the heat, so more scattering can raise them.", "The carriers' speed along a direction is only its part that way, and the figures that name no direction are of the mean.", "Branches are counted from the lowest at each wavevector.", "The phonons' mesh has 1,089 wavevectors, and a listed mode's share of the heat is that of all its equivalent wavevectors together. The modes nearest Γ also stand for the longer waves that the mesh misses, so their shares, and those of the lowest frequencies, depend on the mesh.", "Tunnelling between branches is in the conductivity, and is left out of the shares of the heat and of the medians.", "The heat capacity and the diffusivity too are the vibrations' alone.", "Wavevectors q are in the reciprocal axes of the conventional cell.", "The values leave out spin–orbit coupling.", "The remaining notes are on the crystal's structure and ground state.", "In our tests on five chlorides and bromides, the gap in r²SCAN with a U was up to 1.5 eV too narrow.", "With spin–orbit coupling a gap in r²SCAN+U+rVV10 is usually too narrow, so it needn't be nearer the real one than the gap without.", "r²SCAN+U+rVV10 can choose the wrong magnetic order, or give one to a crystal that really has none."], "caution": "Some of these results are doubtful; see the notes after them.", "values": {"conductivity_W_per_m_K": 2.4, "conductivity_by_axis_W_per_m_K": {"a": 3.3, "b": 3.3, "c": 0.63}, "isotopically_pure_conductivity_W_per_m_K": 2.4, "conductivity_in_100_nm_grains_W_per_m_K": 1.8, "conductivity_by_axis_within_one_100_nm_grain_W_per_m_K": {"a": 2.4, "b": 2.4, "c": 0.43}, "frequency_below_which_heat_is_carried_in_100_nm_grains_cm-1": {"50%": 40, "90%": 88}, "percent_of_heat_by_the_lowest_three_branches_in_100_nm_grains": 64, "lattice_thermal_diffusivity_mm2_per_s": 2.1, "isochoric_heat_capacity_MJ_per_m3_K": 1.16, "heat_carriers": {"median_free_path_nm": 25, "median_speed_km_per_s": 1.4, "median_lifetime_ps": 16, "percent_of_heat_capacity_that_carries_half_the_heat": 3.0}, "heat_carriers_along_the_best_direction": {"median_speed_km_per_s": 1.2, "median_lifetime_ps": 15, "percent_of_heat_capacity_that_carries_half_the_heat": 2.1}, "heat_carriers_along_the_worst_direction": {"median_speed_km_per_s": 1.0, "median_lifetime_ps": 25, "percent_of_heat_capacity_that_carries_half_the_heat": 0.35}, "frequency_below_which_heat_is_carried_cm-1": {"50%": 33, "90%": 85}, "percent_of_heat_by_frequency_cm-1": {"0 to 10": 4, "10 to 20": 22, "20 to 30": 17, "30 to 40": 16, "40 to 50": 12, "50 to 60": 5, "60 to 70": 5, "70 to 80": 8, "80 to 90": 4, "90 to 100": 5, "over 100": 2}, "percent_of_heat_by_branch": {"1": 18, "2": 22, "3": 32, "4": 2, "5": 3, "6": 3, "7 to 24": 20}, "modes_that_carry_the_most_heat": [{"branch": 3, "at": "q = (1/11, 0, 0)", "equivalent_wavevectors": 6, "frequency_cm-1": 15, "speed_km_per_s": 3.0, "lifetime_ps": 91, "percent_of_heat": 5.0}, {"branch": 2, "at": "q = (1/11, 0, 0)", "equivalent_wavevectors": 6, "frequency_cm-1": 9, "speed_km_per_s": 1.8, "lifetime_ps": 140, "percent_of_heat": 2.9}, {"branch": 3, "at": "q = (1/11, 0, 1/3)", "equivalent_wavevectors": 6, "frequency_cm-1": 17, "speed_km_per_s": 2.6, "lifetime_ps": 45, "percent_of_heat": 1.8}, {"branch": 3, "at": "q = (0, 1/11, 1/3)", "equivalent_wavevectors": 6, "frequency_cm-1": 17, "speed_km_per_s": 2.6, "lifetime_ps": 41, "percent_of_heat": 1.7}, {"branch": 1, "at": "q = (0, 1/11, 1/3)", "equivalent_wavevectors": 6, "frequency_cm-1": 11, "speed_km_per_s": 1.7, "lifetime_ps": 82, "percent_of_heat": 1.4}, {"branch": 1, "at": "q = (1/11, 0, 1/3)", "equivalent_wavevectors": 6, "frequency_cm-1": 11, "speed_km_per_s": 1.7, "lifetime_ps": 74, "percent_of_heat": 1.3}, {"branch": 3, "at": "q = (1/11, 1/11, 0)", "equivalent_wavevectors": 6, "frequency_cm-1": 26, "speed_km_per_s": 2.8, "lifetime_ps": 28, "percent_of_heat": 1.0}, {"branch": 3, "at": "q = (2/11, −1/11, 1/3)", "equivalent_wavevectors": 6, "frequency_cm-1": 26, "speed_km_per_s": 2.6, "lifetime_ps": 31, "percent_of_heat": 1.0}], "heat_capacity_weighted_anharmonic_linewidth_percent_of_frequency": 1.1, "cubic_forces_at_classical_thermal_displacements_percent_of_harmonic": 18, "four_phonon_percent_of_heat_carrying_phonons_scattering": 8, "tunnelling_percent_of_conductivity": 2}, "structure": {"cell": {"a": 6.914, "c": 19.917}, "sites": [["Cr", "6c", 0, 0, 0.1663], ["I", "18f", 0.0014, 0.3518, 0.4212]], "relaxed_in": "r²SCAN+U+rVV10 (U = 1 eV on Cr)", "starting_structure": "a calculated one from the Open Quantum Materials Database"}, "ground_state": {"method": "r²SCAN+U+rVV10", "program": "dft", "energy_above_hull_meV_per_atom": 0, "magnetic_order": "ferromagnetic"}, "notes_on_the_results": {"notes": ["The conductivity would be 9% higher without four-phonon scattering, and 5% lower in the relaxation-time approximation.", "Our own correction for the longest sound waves, which phono3py's mesh samples poorly, gives 7% of the conductivity.", "The grains' walls are taken to scatter every phonon. The conductivity in grains includes 0.05 W/(m K) of tunnelling, which was calculated again with the walls' scattering added to the modes' widths. The values by axis within one grain include tunnelling.", "By the fitted force constants, the lowest optical mode at Γ is 54 cm⁻¹, with 100% of its kinetic energy on I; and the lowest mode of the waves that double the cell, at q = (0, 0, 3/2), is 18 cm⁻¹, moving the atoms mostly perpendicular to c, with 87% of its kinetic energy on I and 13% on Cr. Under 40 cm⁻¹ the fit can be off by tens of cm⁻¹, and can hide a weak instability. A mode can be low because its atoms are heavy, so these shares needn't show which atom is held most loosely.", "A separate calculation of its harmonic spectrum, by frozen waves, found no imaginary mode at its own wavevectors."]}, "run_times": {"this_property": ["Drawing of randomly displaced supercells: 1 s on 4 vCPUs (AMD EPYC).", "r²SCAN+U+rVV10 single point, 174 runs (spin-polarised): from 16 s (32 atoms, 9 k-points) to 73 s (40 atoms, 18 k-points) on 16 vCPUs (AMD EPYC), summing to 77 min.", "PBEsol+U single point, 2 runs (8 atoms, spin-polarised): 12 s (50 k-points) and 29 s (200 k-points) on 4 vCPUs.", "PBEsol+U relaxation, 2 runs (8 atoms, spin-polarised): 10 s (81 k-points, 6 steps) and 10 s (196 k-points, 2 steps) on 16 vCPUs (AMD EPYC).", "PBEsol+U single point with band energies (8 atoms, 196 k-points, bands at 91 k-points, spin-polarised): 20 s on 16 vCPUs (AMD EPYC).", "PBEsol+U single point with band energies, 2 runs (8 atoms, 196 k-points, spin-polarised): 31 s (bands at 29 k-points) and 32 s (bands at 30 k-points) on 4 vCPUs (AMD EPYC).", "PBEsol+U DFPT permittivity and Born charges with their ground state (8 atoms, 98 k-points, further k-points of its own for the field's response, spin-polarised): 43 s on 16 vCPUs (AMD EPYC).", "phono3py and FourPhonon, phonon Boltzmann transport with three-phonon scattering and randomly sampled four-phonon processes, after a fit of force constants to given forces (8 atoms, 1,089 three-phonon q-points): 2.8 min on 16 vCPUs (AMD EPYC).", "Together these used 22 vCPU-hours."]}}